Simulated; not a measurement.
{"formula": "Ba3Sn2Sb4", "space_group": "C2/c", "property": "refractive index and optical absorption", "method": {"name": "r²SCAN+rVV10 by independent particles, moved to HSE06's gap, without excitons, local fields, phonons or spin–orbit coupling", "program": "dft", "known_error": "In our tests on 54 crystals with direct gaps over 1.2 eV, it missed the refractive index measured below the gap by 3% on average, while Abbe numbers were about a quarter too high, and absorption near the edge was often only half the measured."}, "notes": ["If p, d or f levels of Sb form a band edge, spin–orbit coupling mixes them, which can brighten a weak or forbidden transition, though not one that parity forbids, and can shrink the spread between polarisations."], "caution": "Some of these results are doubtful; see the notes after them.", "values": {"refractive_index_at_long_wavelengths": 3.45, "electronic_permittivity": 11.9, "refractive_index_at_589_nm": 3.71, "refractive_index_at_589_nm_by_polarisation": {"at 52° from a": 3.2, "at 20° from c": 3.82, "along b": 4.09}, "birefringence_at_long_wavelengths": 0.303, "birefringence_at_589_nm": 0.883, "abbe_number": null, "onset_of_direct_absorption_at_1_per_μm_eV": 1.09, "onset_above_band_gap_eV": 0.45, "onset_of_direct_absorption_at_10_per_μm_eV": 1.4, "direct_absorption_at_589_nm_per_μm": 30, "efficiency_of_an_ideal_solar_cell_0.5_μm_thick_by_direct_absorption_percent": 15.2}, "structure": {"cell": {"a": 10.497, "b": 19.162, "c": 8.295, "beta": 122.04}, "sites": [["Ba", "4e", 0, 0.0656, 0.25], ["Ba", "4e", 0, 0.3169, 0.25], ["Ba", "4e", 0, 0.5626, 0.25], ["Sn", "8f", 0.1581, 0.1754, 0.8454], ["Sb", "8f", 0.2458, 0.4428, 0.2522], ["Sb", "8f", 0.2459, 0.3053, 0.7615]], "relaxed_in": "r²SCAN+rVV10", "starting_structure": "a guess, made by putting other elements into another crystal's structure, and relaxing or resizing it with learned potentials"}, "ground_state": {"method": "r²SCAN+rVV10", "program": "dft", "energy_above_hull_meV_per_atom": 5, "magnetic_order": "none"}, "notes_on_the_results": {"notes": ["Every transition is moved up by 0.23 eV, which makes the least direct gap 0.70 eV, as in HSE06. The band gap in HSE06 is 0.64 eV, and without phonons nothing is absorbed between the two.", "The transition across r²SCAN+rVV10's least direct gap, at Γ, is forbidden or nearly so: its Kane energy 2|p|²/m is under 0.01 eV. The first transition at that point whose mean Kane energy is 1 eV or more lies 1.10 eV higher.", "Direct absorption that is under 1 per μm, but can still matter in a thick piece, begins at the least direct gap of 0.70 eV.", "Some polarisation reaches 1 per μm at 1.06 eV, and at 1.15 eV all of them do, a spread of 0.09 eV. The first polarisation lies along b and the last at 12° from a, 90° apart.", "Up to 8 eV, the mean ε₂, smoothed by 0.1 eV, has peaks of 11 at 2.2 eV and 14 at 3.5 eV.", "Light of 589 nm lies above the direct gap, so the index there is the real part of a complex one, which we haven't tested and which can change fast with the wavelength. The mean index doesn't rise from 656 nm to 486, where it is 3.87 and 3.30, so it has no Abbe number.", "Sunlight (AM1.5G) offers 61.1 mA/cm² above the band gap of 0.64 eV, of which a film 500 nm thick on a mirror, with no reflection at its front, absorbs 46.1 by direct transitions. With only the radiative loss of a perfect absorber with that gap, a film's efficiency would be 15.2%.", "Spin–orbit coupling, which is left out, narrows the least direct gap by 0.07 eV, and may move the onsets by as much.", "The onsets share the error of HSE06's gap. In our tests on 27 semiconductors to which it gave under 1 eV, HSE06 missed the measured gap by 0.2 eV on average.", "The remaining notes are on the crystal's structure and ground state.", "Learned potentials relaxed some other structures of this formula and put them higher, and DFT didn't calculate them, so one may still be lower.", "In r²SCAN+rVV10, a gap as narrow as this crystal's is often half the real one, or less."]}, "run_times": {"this_property": ["HSE06 single point with band energies (18 atoms, 20 k-points, bands at 7 k-points): 44 s on 32 vCPUs (Intel Xeon).", "r²SCAN+rVV10 single point with independent-particle optics (18 atoms, 48 k-points, 266 bands, k·p interpolation between the k-points): 42 s on 16 vCPUs (AMD EPYC).", "r²SCAN+rVV10 single point with independent-particle optics (18 atoms, 48 k-points, 1 k-point for the optics, 55 empty bands): 24 s on 16 vCPUs (AMD EPYC).", "Together these used 41 vCPU-minutes."]}}